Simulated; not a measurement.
{"formula": "Ni3Sb4O6F6", "space_group": "I-43m", "property": "altermagnetism and spin splitting", "method": {"name": "r²SCAN+U (U = 2.4 eV on Ni)", "program": "dft", "known_error": "Its classing of a given order agreed with a second analysis for all 137 antiferromagnets in our tests, so it is as sure as the calculated order and structure."}, "notes": ["In the calculated order, spins are opposed in all of the Ni–Ni pairs at 4.05 Å and in none at 5.73 Å. The real crystal's pattern can be another.", "The values leave out spin–orbit coupling.", "The remaining notes are on the crystal's structure and ground state.", "In our tests on oxides of divalent Mn or Ni, the gap in r²SCAN with a U was mostly too narrow, by up to 1.8 eV.", "r²SCAN+U can choose the wrong magnetic order, or give one to a crystal that really has none."], "structure": {"cell": {"a": 8.103}, "sites": [["Ni", "6b", 0, 0.5, 0.5], ["Sb", "8c", 0.1622, 0.1622, 0.1622], ["O", "12e", 0.251, 0, 0], ["F", "12d", 0.25, 0.5, 0]], "relaxed_in": "r²SCAN+U (U = 2.4 eV on Ni)", "starting_structure": "a measured one from the Crystallography Open Database"}, "values": {"is_altermagnet": false, "largest_spin_moment_within_a_sphere_μB": 1.73}, "ground_state": {"method": "r²SCAN+U", "program": "dft", "energy_above_hull_meV_per_atom": 0, "magnetic_order": "antiferromagnetic"}, "notes_on_the_results": {"notes": ["It isn't an altermagnet, since a translation takes one spin's atoms to the other's, which makes the two spins' bands the same at every k-point. None of the orders that were searched is one."]}}